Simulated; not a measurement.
{"formula": "LuV0.125Ni0.875O3", "space_group": "Pnma", "property": "random alloy", "of": {"alloy": "LuV1-xNixO3", "x": 0.875}, "method": {"name": "r²SCAN+U (U = 2.4 eV on Ni and 1 eV on V) on a special quasirandom cell of 80 atoms, at 0 K and without the entropy of mixing", "program": "The DFT code, and icet 4.0 for the arrangement", "known_error": "We have no test on such alloys, and in our tests on eight alloys of two metals, the mixing energy missed the measured or fitted one by 17 meV per atom on average, and by 48 in Cu–Au."}, "notes": ["In our tests two codes' mixing energies differed by up to 1.3 meV per atom, which here would be 0.06 eV in the interaction parameter.", "r²SCAN+U can choose the wrong magnetic order for an end member, or give one to a crystal that really has none.", "The cell holds only 2 V atoms, so it is a rough stand-in for a random alloy.", "The distances are means over each shared site's 6 nearest atoms.", "The formation energy is relative to hcp Lu (ferromagnetic in r²SCAN, unlike the real metal; the moments lower that metal by about 25 meV per Lu atom), Ni's fitted energy, V's fitted energy and O₂'s fitted energy."], "caution": "Some of these results are doubtful; see the notes after them.", "values": {"mixing_energy_meV_per_atom": -45.5, "interaction_parameter_eV_per_shared_site": -2.081, "formation_energy_eV_per_atom": -2.621, "net_spin_moment_μB_per_atom": 0.22, "mean_sizes_of_spin_moments_in_atomic_spheres_μB": {"Ni": 1.28, "V": 0.1}, "density_g_per_cm3": 8.92, "volume_Å3_per_atom": 10.46, "volume_above_vegards_law_percent": 0.8, "mean_nearest_neighbour_distances_Å": {"V–O": 1.89, "Ni–O": 1.99}}, "structure": {"cell": {"a": 5.545, "b": 7.376, "c": 5.113}, "sites": [["Lu", "4c", 0.0811, 0.25, 0.477], [{"V": 0.125, "Ni": 0.875}, "4a", 0, 0, 0], ["O", "4c", 0.4621, 0.25, 0.6165], ["O", "8d", 0.1896, 0.5574, 0.69]], "relaxed_in": "r²SCAN+U", "starting_structure": "one between the relaxed LuVO3 and LuNiO3, both begun in the structure of LuVO3, which is a calculated one from the Materials Project"}, "ground_state": {"method": "r²SCAN+U", "program": "dft", "energy_above_hull_meV_per_atom": 24}, "notes_on_the_results": {"notes": ["The cell has no gap in r²SCAN+U, so HSE06 wasn't run.", "Among measured and predicted phases the hull is of LuNiO3 (P2_1/c), Lu2O3 (Ia-3), Ni7O8 (Fm-3m) and LuVO4 (I4_1/amd), and lies 70 meV per atom below the end members in this structure, from which the mixing energy is taken.", "The mixing energy takes the end members on the cell's own k-points, and would be −45.5 meV per atom with them on their usual meshes. In our tests on small cells of metals, the k-points left errors of up to 4 meV per atom in the mixing energy.", "The cell's spins were started in the ferromagnetic order that was found for LuNiO3, but any on V as they lie in LuVO3, with its ions' orbitals filled as in the end members. No other start was tried, so a lower state may exist, and a real alloy's spins may be disordered. The mixing energy is taken from each end member's own lowest state, which for LuVO3 is ferromagnetic.", "The cell comes out as a metal with its U, which suits insulators: a U favours moments, and an order of charges or orbitals that would open a gap can be missed.", "The structure is the supercell's average, in LuVO3's symmetry, and the atoms lie up to 0.17 Å from its sites. A learned potential took the relaxation's first steps, and DFT finished it."]}, "run_times": {"this_property": ["r²SCAN+U single point, 14 runs (20 atoms): from 8 s (24 k-points, spin-polarised, light settings) to 52 s (180 k-points, spin-polarised) on 4 vCPUs, summing to 6.1 min.", "r²SCAN+U single point, 17 runs (spin-polarised): from 15 s (20 atoms, 54 k-points, light settings) to 63 s (40 atoms, 96 k-points) on 16 vCPUs (AMD EPYC), summing to 8.3 min.", "r²SCAN+U search for the lowest filling of the orbitals, 6 runs (20 atoms, 18 k-points, spin-polarised, light settings): 28 s to 14 min each on 4 vCPUs, summing to 18 min.", "r²SCAN+U relaxation (20 atoms, 90 k-points, spin-polarised, 9 steps): 2.0 min on 4 vCPUs (AMD EPYC 9R45).", "r²SCAN+U relaxation, 2 runs (spin-polarised, 4 steps): 45 s (20 atoms, 192 k-points) and 65 s (40 atoms, 3×3×3 k-mesh) on 16 vCPUs (AMD EPYC).", "r²SCAN+U single point with band energies, 3 runs (20 atoms, 192 k-points, spin-polarised): from 30 s (bands at 7 k-points) to 2.5 min (bands at 74 k-points) on 4 vCPUs, summing to 4.3 min.", "The learned potential PET-OMat, first guess at the structure, which DFT may not use (20 atoms): 9 s on 4 vCPUs (Intel Xeon).", "r²SCAN+U single point, 9 runs (20 atoms): from 16 s (24 k-points, spin-polarised, light settings) to 31 s (48 k-points, spin-polarised) on 4 vCPUs (AMD EPYC), summing to 3.6 min.", "r²SCAN+U single point, 24 runs (spin-polarised): from 9 s (20 atoms, 210 k-points, light settings) to 15 min (80 atoms, 5×5×5 k-mesh) on 16 vCPUs, summing to 27 min.", "r²SCAN+U relaxation, 10 runs (spin-polarised): from 34 s (20 atoms, 200 k-points, 6 steps) to 12 min (80 atoms, 60 k-points, 3 steps) on 16 vCPUs (AMD EPYC), summing to 19 min.", "r²SCAN+U single point with band energies, 6 runs (20 atoms, 420 k-points, spin-polarised): from 31 s (bands at 30 k-points) to 73 s (bands at 302 k-points) on 16 vCPUs (AMD EPYC), summing to 4.8 min.", "The learned potential PET-OMat, relaxations of the shaken end members, with the choice of their supercell (80 atoms): 42 s on 4 vCPUs (AMD EPYC).", "icet and the learned potential PET-OMat, search for a special quasirandom structure, and its relaxation to start DFT from (80 atoms): 4.4 min on 4 vCPUs (AMD EPYC).", "r²SCAN+U relaxation, unconverged (80 atoms, 60 k-points, spin-polarised, 6 steps): 21 min on 16 vCPUs (AMD EPYC).", "Together these used 25 vCPU-hours.", "Its runs, timed or not, include those on its pure end members."]}}